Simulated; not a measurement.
{"material": "amorphous SiO₂/largely crystalline HfO₂ with an oxide layer of 50% Mg and 50% Zr", "family": "dipole layers between amorphous silica and largely crystalline hafnia", "design": {"dopant": "Zr", "codopant": "Mg", "share": 50}, "added_cations_1e14_per_cm2": {"Mg": 3.63, "Zr": 3.63}, "method": "Learned potentials made this structure. NEP89 quenched the two films, and PET-MAD relaxed them, and then, with every mass set to 25 u, melted the middle of the stack at 5000 K, held it at 3200 K for 4.5 ps, cooled it to 1400 K in 9 ps and then to 100 K, and relaxed it. r²SCAN at 500 eV (PAW, Γ point, dipole correction) then relaxed it for up to 12 steps, towards 0.12 eV/Å. Atoms tagged 0 stayed where the potentials put them, and those tagged 2 moved as one body. The undoped stacks' and crystalline oxides' values were calculated beforehand in the DFT code, with the same PAW files. A threshold shift is the vacuum step of a blank, which is the same stack with a layer of HfO₂, less this stack's.", "check_against_measurements": "This method missed its check: for six elements, differences between mean shifts were 0.32 V off, where 0.25 was allowed and predicting no change gives 0.44. That supports a large change's direction, and not its size. The other quantities are unchecked. No measured shift was compared for Zr.", "limits": "There is no silicon channel, gate metal or fixed charge, and the layer was put at the interface by hand. The potentials have no explicit long-range electrostatics. PET-MAD's energies favour large dipoles more than r²SCAN's do, so it probably exaggerates differences between layers. The slab's free faces can set its gap. The melt's height is fixed by an assumed volume for each oxide, which the added thickness mostly repeats.", "note": "This is one small glass. Its step scatters from glass to glass by 0.6 to 1.2 V, depending on the layer, so only the mean of many is a prediction. A state's shares are as the DFT code divides it among the atoms, and another division would give other shares.", "zero_of_the_shifts": "The blank only adds HfO₂ to HfO₂, which should shift nothing, yet its vacuum step lies 0.26 ± 0.05 V from that of the stack with no layer, for an unknown cause. So the zero of these shifts is unsure by about that much, and those from the blank were mostly more negative than the measured ones. This layer's mean shift is negative from the blank and positive from the stack with no layer, so the calculation doesn't show which way it moves a threshold.", "threshold_shift_of_all_cells_V": {"mean": -0.186, "standard_error": 0.068, "cells": 127, "mean_from_the_stack_with_no_layer": 0.075}, "r2SCAN": {"vacuum_step_hafnia_less_silica_eV": -1.428, "slab_gap_eV": 4.317, "highest_filled_state_shares": {"O": 0.95, "Si": 0.03, "Hf": 0.01, "Zr": 0.01, "Mg": 0.01}, "lowest_empty_state_shares": {"O": 0.41, "Si": 0.0, "Hf": 0.55, "Zr": 0.04, "Mg": 0.0}, "threshold_shift_V": 0.326, "largest_force_left_eV_per_angstrom": 0.074, "dopants": {"Mg": {"effective_coordination_number": 4.03, "oxygen_bond_angstrom": 2.009, "share_of_its_oxygens_on_Si": 0.25, "share_of_its_oxygens_on_Hf": 0.5}, "Zr": {"effective_coordination_number": 5.39, "oxygen_bond_angstrom": 2.075, "share_of_its_oxygens_on_Si": 0.14, "share_of_its_oxygens_on_Hf": 0.71}}, "Si_O_Si_bridges": 45, "oxygens_on_one_Si": 6, "O_O_bonds": 0}, "structure_from_the_learned_potentials": {"cell_angstrom": [10.5, 10.5, 28.0], "elements": "O Si O Si O O Si Si O Si O Si O O O O Si O O O O Si Si O O O Si O O O O O Si O O O O Si O O O O Si O O Si Si Si O O O Si O O Si O O O O O O Si Si O O O O O Si Si Si Si O O O O O Hf O Hf O Hf O O O O Hf O O O Hf O O O Hf Hf O O O O O Hf O O O Hf O O O O O Hf Hf Hf Hf Hf Hf O O Hf O O O O Hf Hf O Hf O O Hf O Hf O O O O Hf Hf Hf O O O O Zr O Zr O O O O O O O O Mg O O Mg O Zr Mg Zr Mg", "tags": "11000111100000111010100001100110101010001001010000001100100111111111110012121112111122121221121111122122122212211212212221221212222211112212121111111111111111111111", "positions_angstrom": [[3.21, 10.28, 10.287], [9.33, 1.969, 10.832], [5.775, 4.204, 5.273], [0.482, 7.724, 5.916], [7.397, 4.171, 7.283], [3.696, 4.089, 12.412], [6.674, 1.186, 10.254], [4.45, 7.569, 11.434], [5.168, 10.122, 15.352], [7.151, 4.893, 5.836], [1.87, 5.605, 8.151], [2.647, 4.184, 8.162], [4.549, 8.046, 6.174], [10.038, 4.964, 7.148], [6.742, 2.501, 9.318], [7.514, 5.298, 9.932], [6.46, 6.474, 9.55], [0.224, 9.252, 5.372], [7.467, 7.768, 9.557], [6.677, 8.81, 7.287], [7.877, 1.403, 11.287], [1.114, 0.074, 5.824], [10.056, 5.0, 5.516], [2.691, 8.866, 8.077], [0.391, 0.531, 7.193], [0.932, 9.012, 10.241], [2.487, 3.802, 11.366], [0.072, 7.45, 7.492], [1.223, 1.496, 5.043], [10.096, 5.915, 9.594], [10.148, 1.715, 12.173], [8.544, 4.627, 5.012], [2.474, 8.94, 9.693], [0.797, 4.043, 5.036], [2.076, 2.229, 11.549], [3.434, 2.932, 5.327], [6.836, 10.338, 9.393], [5.918, 7.465, 6.805], [4.088, 4.281, 7.426], [10.306, 6.548, 5.034], [4.037, 7.479, 13.0], [8.363, 1.619, 7.378], [0.286, 5.98, 8.172], [2.821, 3.886, 9.762], [2.669, 10.062, 5.878], [9.023, 5.123, 10.515], [9.507, 0.617, 8.0], [7.537, 9.067, 8.632], [5.611, 6.534, 8.097], [2.092, 7.518, 5.864], [8.942, 9.605, 8.105], [4.738, 3.371, 6.23], [9.313, 3.542, 10.471], [9.825, 1.18, 9.502], [7.131, 2.637, 7.767], [1.788, 3.089, 7.29], [9.362, 5.748, 11.984], [5.706, 2.26, 7.0], [6.842, 6.506, 5.868], [3.906, 2.86, 17.309], [3.151, 7.661, 10.444], [0.374, 5.993, 12.615], [1.171, 1.443, 12.675], [5.42, 6.447, 10.792], [3.682, 10.391, 17.467], [9.395, 9.273, 12.144], [4.034, 10.444, 13.006], [5.329, 1.142, 11.158], [4.367, 10.36, 11.412], [0.461, 9.058, 11.824], [1.808, 2.898, 5.652], [3.081, 8.616, 6.512], [4.784, 7.814, 16.1], [2.023, 8.971, 22.984], [2.089, 2.658, 19.067], [5.523, 8.969, 22.98], [0.236, 8.07, 17.254], [0.251, 6.715, 18.813], [2.23, 7.926, 18.738], [3.774, 2.572, 22.546], [0.232, 0.168, 17.333], [3.786, 1.469, 18.846], [7.503, 0.693, 14.15], [5.444, 7.945, 18.767], [3.776, 4.041, 21.155], [7.275, 4.04, 21.164], [5.516, 4.067, 17.763], [2.032, 6.528, 22.929], [1.948, 0.152, 19.304], [0.273, 4.044, 21.168], [7.273, 2.567, 22.551], [5.355, 5.278, 14.983], [5.587, 0.167, 19.196], [9.023, 6.527, 22.936], [3.831, 6.739, 18.928], [0.304, 1.576, 18.829], [5.462, 2.626, 14.618], [7.324, 8.127, 17.06], [3.87, 5.396, 17.497], [2.027, 3.72, 22.976], [7.277, 1.315, 20.965], [6.404, 6.815, 15.58], [3.782, 6.569, 20.97], [0.266, 1.318, 20.97], [1.327, 4.903, 11.824], [5.526, 5.158, 21.452], [0.271, 9.29, 21.17], [7.276, 6.568, 20.973], [9.035, 2.682, 18.93], [3.772, 9.289, 21.163], [9.021, 3.718, 22.984], [8.299, 9.444, 13.814], [2.126, 4.117, 17.563], [3.775, 7.82, 22.557], [1.858, 9.463, 17.497], [0.273, 7.823, 22.564], [9.023, 5.159, 21.46], [0.297, 5.421, 17.276], [5.525, 1.275, 22.916], [7.274, 7.82, 22.56], [3.772, 1.314, 20.964], [7.375, 0.186, 17.249], [7.276, 9.287, 21.166], [5.525, 6.525, 22.93], [9.057, 9.376, 17.484], [0.272, 2.571, 22.554], [9.011, 0.156, 19.269], [5.524, 10.403, 21.447], [0.275, 6.57, 20.978], [9.021, 8.971, 22.988], [2.022, 10.407, 21.453], [5.521, 3.717, 22.977], [7.302, 6.83, 18.832], [1.391, 2.136, 14.08], [7.152, 5.556, 17.181], [8.986, 5.461, 19.219], [2.022, 1.279, 22.921], [9.022, 10.407, 21.454], [7.306, 1.522, 18.832], [2.026, 5.16, 21.454], [2.376, 4.223, 15.528], [9.02, 1.276, 22.927], [5.557, 2.684, 19.213], [5.636, 5.414, 19.351], [9.12, 4.056, 17.368], [0.361, 5.793, 14.217], [4.025, 3.948, 14.377], [0.416, 2.932, 17.222], [9.438, 9.014, 15.322], [1.98, 5.43, 19.306], [8.991, 7.981, 19.008], [1.297, 10.277, 12.567], [5.248, 8.994, 11.268], [9.023, 3.614, 15.436], [2.138, 8.761, 15.509], [7.442, 2.437, 15.193], [7.14, 2.909, 17.194], [7.041, 7.927, 14.095], [5.55, 0.876, 13.918], [0.841, 7.585, 12.476], [5.623, 9.543, 17.303], [0.441, 7.558, 15.284], [3.851, 8.86, 14.499], [0.501, 3.714, 14.888]]}, "structure_after_r2SCAN": {"cell_angstrom": [10.5, 10.5, 28.0], "elements": "O Si O Si O O Si Si O Si O Si O O O O Si O O O O Si Si O O O Si O O O O O Si O O O O Si O O O O Si O O Si Si Si O O O Si O O Si O O O O O O Si Si O O O O O Si Si Si Si O O O O O Hf O Hf O Hf O O O O Hf O O O Hf O O O Hf Hf O O O O O Hf O O O Hf O O O O O Hf Hf Hf Hf Hf Hf O O Hf O O O O Hf Hf O Hf O O Hf O Hf O O O O Hf Hf Hf O O O O Zr O Zr O O O O O O O O Mg O O Mg O Zr Mg Zr Mg", "tags": "11000111100000111010100001100110101010001001010000001100100111111111110012121112111122121221121111122122122212211212212221221212222211112212121111111111111111111111", "positions_angstrom": [[3.215, 10.153, 10.294], [9.34, 1.922, 10.82], [5.775, 4.204, 5.273], [0.482, 7.724, 5.916], [7.397, 4.171, 7.283], [3.747, 3.851, 12.294], [6.663, 1.17, 10.25], [4.487, 7.409, 11.331], [5.473, 9.728, 15.148], [7.151, 4.893, 5.836], [1.87, 5.605, 8.151], [2.647, 4.184, 8.162], [4.549, 8.046, 6.174], [10.038, 4.964, 7.148], [6.705, 2.482, 9.31], [7.572, 5.249, 9.848], [6.513, 6.423, 9.499], [0.224, 9.252, 5.372], [7.484, 7.743, 9.531], [6.677, 8.81, 7.287], [7.87, 1.41, 11.269], [1.114, 0.074, 5.824], [10.056, 5.0, 5.516], [2.691, 8.866, 8.077], [0.391, 0.531, 7.193], [0.943, 8.826, 10.148], [2.504, 3.629, 11.289], [0.072, 7.45, 7.492], [1.223, 1.496, 5.043], [10.127, 5.894, 9.606], [10.155, 1.662, 12.163], [8.544, 4.627, 5.012], [2.493, 8.828, 9.668], [0.797, 4.043, 5.036], [2.045, 2.065, 11.398], [3.434, 2.932, 5.327], [6.83, 10.321, 9.396], [5.918, 7.465, 6.805], [4.088, 4.281, 7.426], [10.306, 6.548, 5.034], [4.076, 7.217, 12.875], [8.363, 1.619, 7.378], [0.286, 5.98, 8.172], [2.851, 3.802, 9.714], [2.669, 10.062, 5.878], [9.05, 5.049, 10.469], [9.507, 0.617, 8.0], [7.537, 9.067, 8.632], [5.611, 6.534, 8.097], [2.092, 7.518, 5.864], [8.942, 9.605, 8.105], [4.738, 3.371, 6.23], [9.351, 3.475, 10.39], [9.846, 1.117, 9.511], [7.131, 2.637, 7.767], [1.788, 3.089, 7.29], [9.379, 5.599, 11.964], [5.706, 2.26, 7.0], [6.842, 6.506, 5.868], [4.079, 2.469, 16.994], [3.192, 7.527, 10.352], [0.415, 5.819, 12.53], [1.189, 1.271, 12.558], [5.476, 6.302, 10.728], [3.88, 10.004, 17.176], [9.372, 9.073, 11.927], [4.066, 10.221, 12.972], [5.333, 1.022, 11.168], [4.395, 10.21, 11.382], [0.45, 8.882, 11.707], [1.808, 2.898, 5.652], [3.081, 8.616, 6.512], [4.944, 7.432, 15.931], [2.232, 8.567, 22.691], [2.29, 2.258, 18.797], [5.733, 8.565, 22.687], [0.426, 7.706, 16.978], [0.46, 6.338, 18.526], [2.431, 7.518, 18.443], [3.984, 2.167, 22.253], [0.422, -0.208, 17.063], [3.979, 1.083, 18.545], [7.636, 0.405, 13.927], [5.671, 7.542, 18.545], [3.986, 3.637, 20.862], [7.485, 3.636, 20.871], [5.709, 3.668, 17.456], [2.242, 6.124, 22.635], [2.152, -0.239, 19.023], [0.482, 3.64, 20.874], [7.482, 2.163, 22.257], [5.489, 4.924, 14.795], [5.778, -0.23, 18.929], [9.232, 6.123, 22.642], [4.049, 6.349, 18.641], [0.491, 1.192, 18.551], [5.642, 2.333, 14.45], [7.521, 7.729, 16.798], [4.069, 4.994, 17.233], [2.236, 3.316, 22.683], [7.487, 0.91, 20.671], [6.568, 6.444, 15.342], [3.991, 6.165, 20.676], [0.475, 0.914, 20.676], [1.358, 4.74, 11.734], [5.736, 4.754, 21.159], [0.48, 8.885, 20.877], [7.486, 6.163, 20.68], [9.221, 2.287, 18.686], [3.981, 8.885, 20.87], [9.231, 3.314, 22.691], [8.333, 9.13, 13.623], [2.304, 3.743, 17.33], [3.984, 7.416, 22.263], [2.045, 9.096, 17.258], [0.482, 7.418, 22.27], [9.233, 4.755, 21.166], [0.492, 5.029, 17.038], [5.734, 0.871, 22.623], [7.483, 7.415, 22.267], [3.982, 0.91, 20.671], [7.579, -0.208, 17.004], [7.485, 8.882, 20.872], [5.734, 6.121, 22.636], [9.245, 8.997, 17.232], [0.481, 2.167, 22.261], [9.221, -0.237, 18.995], [5.734, 9.999, 21.154], [0.485, 6.166, 20.685], [9.231, 8.566, 22.695], [2.231, 10.002, 21.16], [5.73, 3.313, 22.683], [7.507, 6.426, 18.56], [1.538, 1.902, 13.959], [7.335, 5.163, 16.906], [9.181, 5.058, 18.941], [2.231, 0.875, 22.627], [9.231, 10.003, 21.16], [7.505, 1.137, 18.554], [2.236, 4.756, 21.161], [2.504, 3.965, 15.319], [9.229, 0.872, 22.634], [5.737, 2.28, 18.901], [5.842, 4.998, 19.059], [9.302, 3.684, 17.144], [0.453, 5.58, 14.113], [4.145, 3.605, 14.226], [0.586, 2.555, 16.974], [9.551, 8.719, 15.068], [2.191, 5.041, 19.032], [9.195, 7.579, 18.739], [1.251, 10.118, 12.43], [5.277, 8.847, 11.198], [9.194, 3.354, 15.19], [2.285, 8.49, 15.269], [7.648, 2.157, 14.904], [7.357, 2.518, 16.929], [7.105, 7.576, 13.843], [5.686, 0.581, 13.799], [0.838, 7.433, 12.423], [5.838, 9.146, 17.09], [0.6, 7.381, 14.982], [4.029, 8.55, 14.377], [0.643, 3.504, 14.7]]}, "run_times": ["melt and quench of 2 cells with the learned potential PET-MAD, 64 runs (164 atoms): 2,145 to 4,724 s each on 4 vCPUs (AMD EPYC, Intel Xeon).", "r²SCAN relaxation, 127 runs (164 atoms): 98 to 1,416 s each on 16 vCPUs (AMD EPYC, Intel Xeon).", "HSE06 single point, 4 runs (164 atoms): 370 to 740 s each on 16 vCPUs (AMD EPYC, Intel Xeon)."]}